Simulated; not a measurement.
{"compound": "Hf(C8H14NO2)2(NEt2)2", "formula": "C24H48HfN4O4", "g_per_mol": 635.2, "ligands_with_charges_guessed_from_their_bond_lengths": {"C8H14NO2": "COCCN=C(C)C=C(C)[O-], bound by 1 N and 1 O in the start", "NEt2": "CC[N-]CC, bound by 1 N in the start"}, "crystal": "This packing is hypothetical. The start is the measured structure of Zr(C8H14NO2)2(NEt2)2 (at 103 K, Banerjee et al., 2014, doi:10.1039/c3dt52335g; COD 7028785), with its Zr replaced by Hf. A real crystal of the compound, if there is one, may pack or join in another way, which would probably make it less volatile. As it's used here, it's in P2_1/c and is made of molecules, with 4 C24H48HfN4O4 in a primitive cell.", "method": "Plane-wave PAW DFT in VASP 6.6.1, at 520 eV, without spin–orbit coupling. rev-vdW-DF2 relaxed the crystal, with its cell and in its starting symmetry unless a mode at Γ proved clearly unstable, and the free molecule. r²SCAN-D4, r²SCAN+rVV10 and, in all but the dearest crystals, PBE0-D4 are single points on those structures. The compound is taken to stay this crystal and to evaporate whole: melting, other crystal forms, the loss of a ligand and decomposition weren't calculated, so a value doesn't show that it can be sublimed. Each molecule is in a cube that keeps it over 9 Å from its images, with a dipole correction. The crystal's k-mesh is 2×2×1 for its energies, in a primitive cell of 8.9×11.3×27.6 Å, and repeats over at least 10.5 Å for its relaxation. PBE0's exact exchange is cut off at 7 Å in both phases. No larger or smaller molecule was tried in the vapour. Its vibrations weren't calculated, so it has no vapour pressure, and the crystal's stability is untested.", "known_errors": ["In a check against measurements, rev-vdW-DF2 met our marks for enthalpies and temperatures, but missed our mark for changes between like compounds. They're mostly halides, carbonyls, cyclopentadienyls and β-diketonates, with no amide or alkoxide. Some vibrations, single points and gases' shapes were redone after its first scores.", "On 69 measured crystals the enthalpy's mean error was 13% in rev-vdW-DF2, 13% in r²SCAN-D4, 19% in r²SCAN+rVV10 and 11% in PBE0-D4, with biases of +8%, +3%, +17% and +3%. Part of that is the measurements', as two of one compound differ by 13% on average, in the 39 that have several. In rev-vdW-DF2 the change between 92 like pairs was off by 14 kJ/mol (81% of its mean size), with the right sign in 40 of the 53 changes of 10 kJ/mol or more.", "On 29, the kelvins at which a measured pressure is reached were off by 8%, 12%, 8% and 12%, in that order of methods, and the pressures by a mean 1.0, 1.6, 1.0 and 1.7 powers of ten. For the 16 metal-organics, hypothetical packings included, log10 of the calculated pressure over the measured one averaged +1.2, +1.9, +0.1 and +2.4, and 9 M(acac)3's entropies of sublimation were 12 to 20% too high, which r²SCAN+rVV10's high enthalpies offset.", "Hypothetical packings were off by 24% in 25 enthalpies and 15% in 6 temperatures, in rev-vdW-DF2. The worst temperature, ZrBr4's, was off by -44%.", "A second DFT program, our DFT code, repeated 44 early crystals' static energies on the same structures. It differed by a mean 1.5% in r²SCAN+rVV10, but was always lower in rev-vdW-DF2: by 4 to 7% for compounds with carbon, and by up to 18% for halides.", "In small crystals, 680 eV (six tested) or finer grids (five) moved the static energies by 0.6% at most. Another 3 Å on the least vacuum and the mesh's least repeat (eleven) moved them by up to 0.3%, or 2% in SbI3. A larger cell for the vibrations moved six crystals' entropies by up to 1.6%, and their lowest optical modes by up to 7%, but in 39 whose first cell had forces of over 0.04 eV/Å it moved the entropy by up to 6%, and in 17 of those a low mode by 10 to 58%. ", "For a random 30 early molecules of over 35 atoms, a longer search of the gas's shapes, from another seed, gained at most 0.6 kJ/mol (0.3% of the static energy). "], "spin": {"net_unpaired_electrons": "0", "about": "The lowest that was found in r²SCAN, for the molecule in its starting shape. It's held in both phases, with the crystal's molecules parallel.", "others_in_kJ_per_mol_above_it": {"2": 256}}, "sublimation": [{"change": "Hf(C8H14NO2)2(NEt2)2, crystal → Hf(C8H14NO2)2(NEt2)2, gas", "static_energy_kJ_per_mol": {"rev-vdW-DF2": 158.8, "r²SCAN-D4": 138.0, "r²SCAN+rVV10": 166.1, "PBE0-D4": 125.4, "range": "40.7 kJ/mol, 28% of their mean size"}, "enthalpy_at_298_K_kJ_per_mol_guessed_as_2RT_less": {"rev-vdW-DF2": 153.9, "r²SCAN-D4": 133.1, "r²SCAN+rVV10": 161.2, "PBE0-D4": 120.5, "range": "40.7 kJ/mol, 29% of their mean size"}}], "parts_of_the_first_static_energy_kJ_per_mol": {"parting_the_rigid_molecules_in_rev-vdW-DF2": 169.4, "their_relaxing_in_the_gas_in_rev-vdW-DF2": -10.5, "the_D4_term_of_r²SCAN-D4": 98.4, "the_D4_term_of_PBE0-D4": 155.0}, "in_rev-vdW-DF2": {"mean_bonds_Å": {"relaxed_crystal": {"Hf–O": 2.064, "Hf–N": 2.222}, "gas": {"Hf–O": 2.066, "Hf–N": 2.22}}, "crystal": {"density_g_per_cm3": 1.521, "short_contacts_between_molecules_Å": {"H···H": 2.2, "C···H": 2.78, "O···H": 2.7}, "space_group": "P2_1/c", "hall_symbol": "-P 2ybc", "cell_Å_and_degrees": [8.929, 11.276, 28.836, 90.0, 107.187, 90.0], "fractional_sites": "Hf 0.6815 0.7221 0.8718; O 0.8838 0.6244 0.7446; O 0.8645 0.7427 0.0383; O 0.6470 0.5508 0.8918; O 0.7576 0.8850 0.8552; N 0.5327 0.7890 0.9092; N 0.5233 0.7049 0.8029; N 0.8766 0.6180 0.8485; N 0.9052 0.7557 0.9392; C 0.8246 0.4194 0.8719; C 0.9753 0.9519 0.9185; C 0.7002 0.4434 0.8894; C 0.8636 0.9657 0.8741; C 0.9096 0.5037 0.8520; C 0.9965 0.8501 0.9496; C 0.7754 0.6343 0.6974; C 0.7504 0.7471 0.0637; C 0.6144 0.3462 0.9067; C 0.8586 0.0750 0.8440; C 0.0409 0.4518 0.8352; C 0.1340 0.8584 0.9952; C 0.4972 0.0065 0.9172; C 0.3688 0.6481 0.9416; C 0.2707 0.8214 0.7678; C 0.3520 0.5225 0.7872; C 0.8818 0.7262 0.7741; C 0.8330 0.6465 0.0043; C 0.5668 0.8903 0.9420; C 0.3770 0.7386 0.9026; C 0.4464 0.8061 0.7740; C 0.4892 0.5907 0.7780; C 0.9693 0.6960 0.8266; C 0.9420 0.6543 0.9727; H 0.8616 0.3272 0.8727; H 0.0561 0.0256 0.9314; H 0.6533 0.6405 0.6992; H 0.7873 0.5539 0.6773; H 0.8001 0.7134 0.6781; H 0.6323 0.7646 0.0386; H 0.7825 0.8199 0.0902; H 0.7466 0.6628 0.0830; H 0.6084 0.3666 0.9435; H 0.6696 0.2591 0.9068; H 0.4923 0.3419 0.8828; H 0.8813 0.0514 0.8095; H 0.9458 0.1408 0.8631; H 0.7406 0.1152 0.8343; H 0.0284 0.4762 0.7974; H 0.0413 0.3548 0.8382; H 0.1559 0.4850 0.8575; H 0.1837 0.9481 0.9992; H 0.2274 0.7959 0.9936; H 0.0985 0.8372 0.0277; H 0.5435 0.0255 0.8865; H 0.5257 0.0815 0.9429; H 0.3684 0.0005 0.9030; H 0.4417 0.5701 0.9402; H 0.2467 0.6184 0.9361; H 0.4117 0.6865 0.9783; H 0.2000 0.7487 0.7467; H 0.2289 0.9053 0.7487; H 0.2494 0.8249 0.8036; H 0.3776 0.5041 0.8263; H 0.2421 0.5735 0.7756; H 0.3331 0.4373 0.7675; H 0.7592 0.7507 0.7712; H 0.9392 0.8023 0.7618; H 0.8518 0.5609 0.0243; H 0.7096 0.6506 0.9813; H 0.6951 0.9000 0.9571; H 0.5223 0.8754 0.9738; H 0.3393 0.6940 0.8669; H 0.2898 0.8101 0.9011; H 0.4623 0.8011 0.7371; H 0.5072 0.8875 0.7909; H 0.5946 0.5335 0.7893; H 0.4655 0.6044 0.7383; H 0.0843 0.6581 0.8281; H 0.9924 0.7793 0.8475; H 0.0647 0.6548 0.9960; H 0.9260 0.5724 0.9508"}, "gas": {"Hf(C8H14NO2)2(NEt2)2": {"search": "The learned potential OrbMol-v2 relaxed 40 shaken starts, with any groups turned, and no other isomer tried. DFT relaxed the shape that it has in the crystal's start, and the potential's lowest. The second ended lower, by 4.3 kJ/mol.", "ligand_atoms_at_bonding_distance": "Hf has 4 N and 2 O", "dipole_D": 2.92, "structure_Å": "Hf 0.242 -0.261 0.003; O -3.425 -1.219 -2.680; O 1.439 3.360 2.653; O 1.289 0.959 -1.295; O -1.069 -1.197 1.298; N 1.879 -0.564 1.236; N 0.437 -1.932 -1.205; N -1.500 0.627 -1.335; N -0.529 1.560 1.308; C -0.162 1.872 -2.922; C -1.891 0.339 2.895; C 1.090 1.657 -2.382; C -1.763 -0.931 2.373; C -1.413 1.403 -2.399; C -1.322 1.546 2.363; C -3.611 -2.543 -3.162; C 2.767 3.453 3.151; C 2.330 2.231 -3.007; C -2.436 -2.117 3.006; C -2.641 1.880 -3.149; C -1.715 2.815 3.091; C 1.750 -1.826 3.391; C 4.179 0.210 0.574; C 1.731 -1.925 -3.345; C -0.514 -4.159 -0.526; C -3.187 -1.190 -1.272; C 1.410 3.106 1.248; C 1.871 -0.465 2.693; C 3.178 -0.947 0.680; C 0.357 -1.935 -2.663; C 0.715 -3.248 -0.628; C -2.832 0.231 -0.859; C -0.029 2.852 0.821; H -0.210 2.479 -3.826; H -2.503 0.445 3.790; H -2.716 -3.165 -2.974; H -3.784 -2.473 -4.244; H -4.485 -3.026 -2.684; H 3.320 4.282 2.668; H 3.323 2.511 2.982; H 2.697 3.645 4.229; H 2.845 2.880 -2.280; H 2.110 2.809 -3.914; H 3.028 1.416 -3.257; H -3.112 -2.592 2.276; H -3.007 -1.843 3.902; H -1.678 -2.871 3.275; H -2.349 2.427 -4.053; H -3.243 2.562 -2.525; H -3.281 1.033 -3.432; H -2.294 2.577 3.991; H -2.343 3.458 2.451; H -0.827 3.394 3.377; H 0.819 -2.327 3.083; H 1.739 -1.706 4.487; H 2.591 -2.488 3.134; H 3.787 0.990 -0.095; H 5.142 -0.145 0.170; H 4.379 0.664 1.558; H 2.297 -1.031 -3.042; H 1.626 -1.920 -4.443; H 2.326 -2.810 -3.069; H -1.271 -3.701 0.129; H -0.970 -4.338 -1.513; H -0.238 -5.140 -0.105; H -2.357 -1.875 -1.013; H -4.099 -1.518 -0.726; H 1.811 3.983 0.696; H 2.033 2.224 1.008; H 1.026 0.174 3.006; H 2.786 0.048 3.059; H 3.015 -1.365 -0.330; H 3.629 -1.764 1.282; H -0.213 -1.050 -2.995; H -0.218 -2.815 -3.025; H 1.132 -3.103 0.385; H 1.503 -3.767 -1.214; H -3.626 0.914 -1.199; H -2.827 0.268 0.243; H -0.655 3.700 1.142; H -0.053 2.836 -0.281"}}}, "run_times": ["r²SCAN single point on a molecule, to choose its spin, in VASP, 2 runs (81 atoms): 70 to 442 s each on 32 vCPUs (AMD EPYC).", "rev-vdW-DF2 relaxation of a crystal and its cell in VASP (324 atoms): 2,428 s on 32 vCPUs (AMD EPYC).", "single points on a crystal, up to r²SCAN+rVV10, in VASP (324 atoms): 1,265 s on 32 vCPUs (Intel Xeon).", "single points on a crystal, up to PBE0, in VASP (324 atoms): 13,537 s on 32 vCPUs (AMD EPYC).", "rev-vdW-DF2 single point on a molecule in its crystal's shape, in VASP (81 atoms): 132 s on 32 vCPUs (AMD EPYC).", "a search of a molecule's shapes, with the learned potential OrbMol-v2 (81 atoms): 470 s on 8 vCPUs (AMD EPYC).", "rev-vdW-DF2 relaxation of a molecule in VASP, 2 runs (81 atoms): 604 to 1,250 s each on 32 vCPUs (AMD EPYC, Intel Xeon).", "single points on a molecule, up to r²SCAN+rVV10, in VASP (81 atoms): 493 s on 32 vCPUs (Intel Xeon).", "single points on a molecule, up to PBE0, in VASP (81 atoms): 465 s on 32 vCPUs (AMD EPYC)."]}